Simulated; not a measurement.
{"formula": "SrTaO3", "space_group": "Pnma", "property": "Seebeck coefficient against doping and temperature", "of": {"carriers": "electrons"}, "method": {"name": "Boltzmann equation at a constant relaxation time, on HSE06's bands with spin–orbit coupling, as our own script fitted them to its levels and r²SCAN's", "program": "The DFT code and BoltzTraP2 26.3.1", "known_error": "In our tests on five undoped semimetals at 300 K, it had the wrong sign in two, and missed the measured coefficients by 8 to 79 μV/K, while it gave another, Fe₂VAl, a false gap of about 1 eV. In later tests with the DFT code on ScAs and WSi₂, whose bands overlap by over 1 eV, it had the right signs, and missed their small coefficients by up to 7 μV/K. Our only test on a doped crystal whose bands overlap by over 0.1 eV in r²SCAN was Cu₃SbSe₄, which is really a semiconductor, and there it missed measured coefficients by up to 370 μV/K."}, "notes": ["Each mass is that of one parabolic band with as many electrons and the same conductivity or Seebeck coefficient. Those are of the electrons alone, and count the undoped crystal's own among them. The Seebeck mass is null where no such band was found.", "The values without an axis are for grains of all orientations side by side.", "While one sign of carrier conducts, the coefficient depends on how the relaxation time changes with energy, and not on its length. The second set of values has scattering in proportion to the density of states, which in doped crystals missed measurements by more, nearly always falling short, and sometimes had the wrong sign. Among undoped semimetals it had the measured sign in CoSi, NbP, NbAs, TaAs and ScAs, but on r²SCAN's bands not in Fe₂VAl.", "Doping only moves the Fermi level in the static crystal's bands, which is crude at 10²¹ per cm³. Phonon drag and polarons are left out, and whether the crystal can be so doped or so heated isn't calculated."], "caution": "Some of these results are doubtful; see the notes after them.", "values": {"seebeck_coefficient_microvolt_per_K": null}, "structure": {"cell": {"a": 5.68, "b": 8.082, "c": 5.686}, "sites": [["Sr", "4c", 0.005, 0.25, 0.4997], ["Ta", "4a", 0, 0, 0], ["O", "4c", 0.4988, 0.25, 0.4864], ["O", "8d", 0.2256, 0.5068, 0.2743]], "relaxed_in": "r²SCAN", "starting_structure": "a calculated one from the Open Quantum Materials Database"}, "ground_state": {"method": "r²SCAN", "program": "dft", "energy_above_hull_meV_per_atom": 72, "magnetic_order": "none"}, "notes_on_the_results": {"notes": ["The interpolation misses further points by about 22 meV, which is more than our check allows. So the figures are only a guide, and aren't counted as this crystal's values.", "The bands are r²SCAN's, corrected by a fit to HSE06's own levels at 62 k-points. Near the edges the fit misses a point that is left out of it by about 21 meV, on average.", "The bands have an overlap of 1.91 eV, against an overlap of 1.73 eV in r²SCAN with spin–orbit coupling. A narrow gap or an overlap can change much with the method, and these results with it. HSE06 was made self-consistent on a thin k-mesh, which can widen a narrow gap by about 0.05 eV.", "Within 0.3 eV of their bottom, the conduction bands have minima at Γ (one valley), at a point near k = (0.01, 0.23, 0.01) (2 valleys, 0.07 eV higher) and at Γ (one valley, 0.11 eV higher). Here k is in the reciprocal axes of the conventional cell. Near the conduction band's bottom the fit misses one of HSE06's own levels by 51 meV, so a valley there may be only the fit's, and the electrons' masses and coefficients may be well off. Valleys with a barrier of under 15 meV between them count as one.", "BoltzTraP2 interpolated the bands from 724 k-points that symmetry leaves distinct, and misses further points in and around the overlap by about 22 meV.", "If the real crystal has a gap, even HSE06 may leave it too narrow or closed, since the structure was relaxed without one, which can move the bonds that set it.", "The undoped crystal's own electrons and holes change the coefficient by 10 μV/K or more up to 10²¹ per cm³ at 300 K, up to 10²¹ at 600 K and up to 10²¹ at 900 K, and the second set's often at heavier doping and lower temperature too. Those values, of which some even have their sign reversed, hang on the overlap, and on giving electrons and holes the same relaxation time.", "The undoped values hang on the overlap, and the coefficient above all on the assumption that electrons and holes have the same relaxation time.", "No doping that was calculated gives the coefficient the carriers' own sign, so they have no power factor."]}, "run_times": {"this_property": ["r²SCAN+SOC single point with band energies, 15 runs (20 atoms, 200 k-points): from 35 s (bands at 8 k-points) to 1.7 min (bands at 69 k-points) on 16 vCPUs (Intel Xeon), summing to 17 min.", "Gaussian-process model of a hybrid's correction to the bands, 5 runs: 1 to 2 s each on 4 vCPUs (AMD EPYC), summing to 6 s.", "HSE06+SOC single point with band energies, 5 runs (20 atoms, 18 k-points, light settings): from 56 s (bands at 9 k-points) to 2.4 min (bands at 12 k-points) on 32 vCPUs (Intel Xeon), summing to 9.2 min.", "BoltzTraP2, band interpolation and Boltzmann transport (20 atoms, 12 bands, 724 irreducible k-points): 16 s on 4 vCPUs (AMD EPYC).", "BoltzTraP2, band interpolation and search for valleys (20 atoms, 12 bands, 724 irreducible k-points): 13 s on 4 vCPUs (AMD EPYC).", "Together these used 9.4 vCPU-hours."]}}